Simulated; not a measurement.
{"what": "The passage of one Mn atom through monolayer 1H-NbS₂ with no defect.", "series": ["Metals through monolayer 1H-NbS₂ with no defect (the metal changes)", "Mn through openings in monolayer 1H-NbS₂ (the opening changes)", "Mn through sheets with no defect (the sheet changes)"], "method": "Plane-wave PAW DFT in our DFT code, with a smooth cutoff about 480 eV, Gaussian smearing of 0.1 eV, a dipole correction and a search for lower electronic states at each minimum and top. Structures, and every value that names no other method, are from rev-vdW-DF2 on a shifted 2×2 k-mesh, at its own lattice constant. The values of r²SCAN+rVV10, RPBE are single points at those structures, and not their own minima or saddles. RPBE has no dispersion. In our tests r²SCAN+rVV10 made cells of this sheet magnetic with no guest, which is probably false and makes that method's values noisy. Each value under energies includes the change that rev-vdW-DF2 gave on a shifted 4×4 k-mesh. The periodic cell is neutral, with one guest, and the sheet free-standing, with no substrate, metal film or field. Energies are static, with no zero-point or thermal terms, and with collinear spin and no spin–orbit coupling.", "search": "The learned potential PET-MAD-S 1.6 proposed the structures: it dropped the atom on up to ten spots of each face (or of one, where they're alike) and put it at 16 random places in the sheet, all within 2.5 Å of the cell's middle, and relaxed 15 ways through, of which 3 had their minima relaxed in DFT. The minima and tops given here were then relaxed in rev-vdW-DF2, with every atom free and the cell fixed, the tops by a climbing elastic band. The atom was also dropped on any of the usual sites that those lacked in rev-vdW-DF2 itself. The path is the lowest over all those hops, which may be joined through copies by symmetry. Hops that looked far lower than the highest weren't climbed. No path was tried on which the atom stays behind in place of one of the sheet's, so a lower route may exist. The landings and the path were chosen on the coarser k-mesh. In choosing the deepest minimum, one more within 0.15 eV of the lowest was also compared on the finer one.", "lab_check": "The barriers are unchecked, as we found no measured one for a metal's passage through a known opening. Against related measurements, mostly on supported sheets or bulk crystals, r²SCAN+rVV10 missed two of our marks. Taking a top under the free atom's energy plus 0.3 eV as passable, it gave 4 of 5 reported outcomes (3 of them inferred with DFT's help), but not the only one that was blocked, Au at bilayer silica. For K on graphene it gave a binding 46% (0.46 eV) stronger, and a height just over 7% lower, than those on graphite, against marks of 25% and 7%. It met our marks on 6 bond lengths in graphene's holes (1.2% off on average; 4 are EXAFS fits of N-doped carbon powders) and on adatoms' sites and magnetism (5 of 6 right, but not Co's site).", "known_errors": "The search can miss a lower path or minimum. A second one, with other random starts and twice the effort, moved 5 of 58 random cases' barriers by over 0.1 eV: one down by 0.4 eV (53%), and four up by 8 to 14%. Another learned potential led DFT to a barrier over 0.1 eV lower in 2 of 27 (by 4 to 5%), and to such a deeper minimum in 1 of 28 (by 7% of its binding). Cells about twice as large moved 10 barriers by 0.05 eV on average (1.5% of their mean, but 45% of the smallest), and their binding energies by up to 7%, though the cases that depend most on the k-mesh weren't among them. In 4 cases VASP, on the same structures, differed by up to 0.02 eV in the barrier (at most 8%) and up to 0.13 eV in the binding energy (29% of that one).", "definitions": "A minimum counts if the guest has pulled none of the sheet's atoms from its place, or else only where no other was found. A landing is the lowest such one that an atom dropped from that side relaxed into, which can lie within the sheet, or at which the proposed paths stopped at over 2.1 Å from the middle on that side, if the way from there has the same top. A barrier is the path's top over that landing, so it leaves out the energy to get away again afterwards. The binding energy is the free atom's and the empty sheet's, less that of the deepest minimum that counts, which needn't lie on the path. A height is over the sheet's middle plane, as that lies about the atom. The solid metal is Mn started in its antiferromagnetic γ form, which in r²SCAN+rVV10 slides to bcc.", "empty_sheet": {"cell": "Nb16S32", "unstrained_lattice_constant_A": 3.332, "faces_are_alike": true, "widest_straight_channel_radius_to_the_nuclei_A": 1.91, "cell_moment_muB": {"rev-vdW-DF2": 0.0, "r²SCAN+rVV10": 0.0, "RPBE": 0.03}, "work_function_of_the_upper_face_eV": 6.26}, "free_atom_moment_muB": {"rev-vdW-DF2": 5.0, "r²SCAN+rVV10": 5.0, "RPBE": 5.0}, "outcome": "In rev-vdW-DF2 the cell's moment is 4 μB at the upper landing and 0 at the top, so the barrier assumes that the spin changes freely on the way.", "energies": {"barrier_from_above_eV": {"rev-vdW-DF2": 2.85, "r²SCAN+rVV10": 3.98, "RPBE": 3.25}, "binding_energy_eV": {"rev-vdW-DF2": 4.01, "r²SCAN+rVV10": 3.72, "RPBE": 3.39}, "top_over_the_free_atom_eV": {"rev-vdW-DF2": -1.16, "r²SCAN+rVV10": 0.26, "RPBE": -0.14}, "deepest_minimum_over_the_solid_metal_eV": {"rev-vdW-DF2": -0.07}, "top_over_the_solid_metal_eV": {"rev-vdW-DF2": 2.78}}, "agreement": {"barrier_from_above": "The 3 functionals span 1.13 eV (40% of rev-vdW-DF2's value), and agree on the sign.", "binding_energy": "The 3 functionals span 0.62 eV (15% of rev-vdW-DF2's value), and agree on the sign.", "top_over_the_free_atom": "The 3 functionals span 1.42 eV (122% of rev-vdW-DF2's value), and differ in sign."}, "rates": {"about": "log₁₀ of the passages a second of an atom at the upper landing, by Arrhenius's law with an assumed, and not calculated, attempt frequency of 10¹³ per second. It leaves out getting away on the far side, and the atom's leaving by easier ways.", "at_100_C": {"rev-vdW-DF2": -25.5, "r²SCAN+rVV10": -40.8, "RPBE": -30.9, "spread_in_decades": 15.3}, "at_400_C": {"rev-vdW-DF2": -8.3, "r²SCAN+rVV10": -16.8, "RPBE": -11.3, "spread_in_decades": 8.5}}, "landing_from_above": {"height_A": 2.29, "nearest_neighbours_A": {"S": [2.2, 2.2, 2.2], "Nb": [3.0, 3.0, 3.02]}, "guest_hirshfeld_moment_muB": 3.64, "guest_bader_charge_e": 0.93, "largest_move_of_a_sheet_atom_A": 0.18, "cell_moment_muB": {"rev-vdW-DF2": 4.5, "r²SCAN+rVV10": 4.95, "RPBE": 4.76}, "work_function_of_the_upper_face_eV": 5.74}, "top_of_the_path": {"height_A": 0.3, "nearest_neighbours_A": {"S": [2.23, 2.31, 2.32, 2.41, 2.41], "Nb": [2.3, 2.35, 2.44]}, "guest_hirshfeld_moment_muB": 0.83, "guest_bader_charge_e": 0.53, "sheet_bonds_opened": ["Nb–S from 2.47 to 3.25 Å"], "largest_move_of_a_sheet_atom_A": 0.61, "cell_moment_muB": {"rev-vdW-DF2": 0.41, "r²SCAN+rVV10": 1.39, "RPBE": 0.03}, "work_function_of_the_upper_face_eV": 6.1, "energy_of_bending_the_sheet_alone_eV": 3.04}, "path": {"about": "From above to below, in rev-vdW-DF2, without the finer mesh. Energies count from the landing from above, and the images' include the smearing's entropy.", "steps": [{"minimum_eV": 0.0, "height_A": 2.29, "nearest_neighbours_A": {"S": [2.2, 2.2, 2.2], "Nb": [3.0, 3.0, 3.02]}}, {"hop": "climbed", "top_eV": 1.58, "images_height_A": [2.29, 2.04, 1.79, 1.49, 1.05], "images_eV": [0.0, 0.33, 1.23, 1.56, 1.41], "images_cell_moment_muB": [4.5, 4.2, 3.1, 2.1, 0.3]}, {"minimum_eV": 1.43, "height_A": 1.05, "nearest_neighbours_A": {"S": [2.07, 2.32, 2.32, 2.4], "Nb": [2.56, 2.56, 3.01, 3.1]}}, {"hop": "climbed", "top_eV": 2.87, "images_height_A": [1.05, 1.13, 1.22, 1.1, 0.58, 0.3, -0.0], "images_eV": [1.41, 1.69, 1.49, 1.79, 2.69, 2.86, 1.58], "images_cell_moment_muB": [0.3, 1.0, 1.4, 2.4, 1.2, 0.4, 0.0], "its_dips_relaxed": [{"minimum_eV": 1.23, "height_A": 1.18, "nearest_neighbours_A": {"S": [2.16, 2.25, 2.25, 2.36], "Nb": [2.54, 2.94, 2.94]}}]}, {"minimum_eV": 1.6, "height_A": -0.0, "nearest_neighbours_A": {"S": [2.35, 2.35, 2.35, 2.35, 2.35, 2.35], "Nb": [2.37, 2.37, 2.37]}}, {"hop": "a copy of another by symmetry", "top_eV": 2.87, "images_height_A": [0.0, -0.3, -0.58, -1.1, -1.22, -1.13, -1.05], "images_eV": [1.58, 2.86, 2.69, 1.79, 1.49, 1.69, 1.41], "images_cell_moment_muB": [0.0, 0.4, 1.2, 2.4, 1.4, 1.0, 0.3], "its_dips_relaxed": [{"minimum_eV": 1.23, "height_A": -1.18, "nearest_neighbours_A": {"S": [2.16, 2.25, 2.25, 2.36], "Nb": [2.54, 2.94, 2.94]}}]}, {"minimum_eV": 1.43, "height_A": -1.05, "nearest_neighbours_A": {"S": [2.07, 2.32, 2.32, 2.4], "Nb": [2.56, 2.56, 3.01, 3.1]}}, {"hop": "a copy of another by symmetry", "top_eV": 1.58, "images_height_A": [-1.05, -1.49, -1.79, -2.04, -2.29], "images_eV": [1.41, 1.56, 1.23, 0.33, 0.0], "images_cell_moment_muB": [0.3, 2.1, 3.1, 4.2, 4.5]}, {"minimum_eV": 0.0, "height_A": -2.29, "nearest_neighbours_A": {"S": [2.2, 2.2, 2.2], "Nb": [3.0, 3.0, 3.02]}}], "higher_paths_tops_eV": [2.98, 3.1]}, "structures": {"about": "Cartesian positions in Å, from rev-vdW-DF2, of the guest and of 24 of the sheet's atoms about its way.", "cell": [[13.329, 0.0, 0.0], [-6.664, 11.543, 0.0], [0.0, 0.0, 17.0]], "empty": ["Nb 0.02 1.92 0.00", "S 1.66 0.96 1.58", "S 1.66 0.96 -1.58", "S -0.01 3.85 1.56", "S -0.01 3.85 -1.56", "Nb 3.37 -3.85 0.00", "Nb 1.66 -0.95 0.00", "S 3.32 -1.92 1.56", "S 3.32 -1.92 -1.56", "Nb 3.31 1.93 0.00", "Nb -3.31 -3.85 0.00", "S -1.67 -4.81 1.58", "S -1.67 -4.81 -1.58", "S -3.34 -1.92 1.56", "S -3.34 -1.92 -1.56", "Nb -3.35 1.93 0.00", "S -1.67 0.96 1.55", "S -1.67 0.96 -1.55", "Nb -0.02 -3.84 0.00", "S 1.66 -4.81 1.55", "S 1.66 -4.81 -1.55", "Nb -1.66 -0.98 0.00", "S 0.00 -1.92 1.57", "S 0.00 -1.92 -1.57"], "landing_from_above": ["Mn 0.00 0.00 2.35", "Nb 0.00 1.95 0.06", "S 1.81 1.04 1.64", "S 1.66 0.96 -1.48", "S 0.00 3.89 1.59", "S 0.00 3.83 -1.55", "Nb 3.31 -3.85 -0.01", "Nb 1.70 -0.98 0.06", "S 3.36 -1.94 1.59", "S 3.32 -1.92 -1.55", "Nb 3.40 1.95 -0.02", "Nb -3.31 -3.85 -0.01", "S -1.67 -4.85 1.54", "S -1.68 -4.80 -1.60", "S -3.37 -1.94 1.59", "S -3.32 -1.91 -1.55", "Nb -3.39 1.96 -0.03", "S -1.81 1.04 1.64", "S -1.65 0.96 -1.48", "Nb 0.01 -3.92 -0.02", "S 1.67 -4.85 1.55", "S 1.67 -4.80 -1.60", "Nb -1.69 -0.98 0.06", "S 0.00 -2.09 1.64", "S 0.00 -1.91 -1.48"], "top_of_the_path": ["Mn 0.12 -0.23 0.34", "Nb -0.14 2.17 -0.01", "S 1.61 0.96 1.66", "S 1.49 0.83 -1.33", "S -0.03 3.94 1.59", "S -0.02 3.97 -1.61", "Nb 3.36 -3.98 0.04", "Nb 2.19 -1.21 0.14", "S 3.63 -2.08 1.75", "S 3.49 -2.03 -1.62", "Nb 3.32 1.86 0.10", "Nb -3.36 -3.85 -0.07", "S -1.70 -4.77 1.57", "S -1.61 -4.77 -1.53", "S -3.37 -1.88 1.43", "S -3.51 -2.04 -1.78", "Nb -3.40 1.97 -0.08", "S -1.67 0.91 1.50", "S -1.79 1.15 -1.74", "Nb 0.07 -3.87 0.12", "S 1.71 -4.86 1.64", "S 1.66 -4.78 -1.53", "Nb -2.06 -0.81 -0.31", "S 0.19 -1.98 1.72", "S 0.01 -1.83 -1.32"]}, "run_times": ["relaxation with rev-vdW-DF2 in our DFT code (3 atoms): 11 s on 8 vCPUs (AMD EPYC).", "starting structures, relaxed by the learned potential PET-MAD-S 1.6 (48 atoms): 43 s on 4 vCPUs (AMD EPYC).", "rev-vdW-DF2 relaxations in our DFT code, with searches for lower electronic states, 15 runs (48 to 49 atoms): 61 to 365 s each on 16 vCPUs (AMD EPYC).", "a search for resting places and paths, by the learned potential PET-MAD-S 1.6 (49 atoms): 649 s on 8 vCPUs (AMD EPYC).", "rev-vdW-DF2 climbing elastic band in our DFT code, with a search for lower electronic states at its top, 5 runs (49 atoms): 917 to 1,884 s each on 16 vCPUs (AMD EPYC).", "single points in our DFT code, with searches for lower electronic states, by rev-vdW-DF2, r²SCAN+rVV10, RPBE, 5 runs (1 to 49 atoms): 50 to 2,321 s each on 16 vCPUs (AMD EPYC, Intel Xeon 6975P-C).", "single points in our DFT code, with searches for lower electronic states, by rev-vdW-DF2 (48 atoms): 87 s on 16 vCPUs (AMD EPYC).", "rev-vdW-DF2 relaxation of the solid metal in our DFT code (2 atoms): 14 s on 8 vCPUs (AMD EPYC)."]}